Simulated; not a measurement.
{"formula": "Li2AgCuS2", "space_group": "Ibam", "property": "orbital make-up of the electronic states", "method": {"name": "r²SCAN, with Löwdin's projections of the states", "program": "our DFT code", "known_error": "In our tests on 61 crystals, our DFT code and VASP agreed within 0.05 eV on a centre and 1 point on a share nine times in ten, but another choice of orbitals often changes a share by 10 to 60% of itself, and typically moves a centre by 0.1 eV, or by 0.3 for an early metal's d and 0.7 for a metal's p."}, "notes": ["Our DFT code projects the states on free atoms' orbitals, made orthogonal by Löwdin's method, and our own script averages over energy, so counts and shares are approximate.", "A shell's centre is the mean energy of the middle 80% of its filled states, over all its element's atoms, and its marks are the means around their 10% and 90% points. Its count includes its share of the bonds, so a formally empty shell has one too.", "Energies are from the valence-band top, and states are counted down to −12 eV, or −17 for S 3p. A shell may have gaps between its marks, so its centre is a mean and needn't be a level. Weight in a distant band can pull a mark far out, and the centre too.", "The shares of the highest filled and the lowest empty state are means over any states that are degenerate with them. Those within 0.3 eV can differ, since a flatter band nearby can outweigh that state.", "The remaining notes are on the crystal's structure and ground state.", "r²SCAN puts Cu's and Ag's filled d levels too high, so such a compound's gap is typically 0.6 to 1.1 eV too narrow, and can close."], "caution": "Some of these results are doubtful; see the notes after them.", "structure": {"cell": {"a": 5.652, "b": 11.677, "c": 6.148}, "sites": [["Li", "8g", 0, 0.2539, 0.25], ["Ag", "4a", 0, 0, 0.25], ["Cu", "4d", 0.5, 0, 0], ["S", "8j", 0.2516, 0.1411, 0]], "relaxed_in": "r²SCAN", "starting_structure": "a calculated one, made by putting other elements into a structure from the Materials Project or the Crystallography Open Database and relaxing it with the learned potential PET-OMat"}, "values": {"filled_shells": {"Ag 4d": {"electrons_per_atom": 9.9, "centre_eV": -3.51, "lower_mark_eV": -4.7, "upper_mark_eV": -1.8}, "Cu 3d": {"electrons_per_atom": 9.7, "centre_eV": -1.64, "lower_mark_eV": -3.2, "upper_mark_eV": -0.7}, "S 3p": {"electrons_per_atom": 5.2, "centre_eV": -3.09, "lower_mark_eV": -4.9, "upper_mark_eV": -0.8}}, "shares_within_0.3_eV_of_the_valence_band_top_percent": {"Cu 3d": 45, "S 3p": 36, "Ag 4d": 8, "the rest": 10}, "shares_within_0.3_eV_of_the_conduction_band_bottom_percent": {"S 3p": 11, "Cu 3d": 9, "the rest": 79}, "shares_of_the_highest_filled_state_percent": {"Cu 3d": 42, "S 3p": 40, "Ag 4d": 9, "the rest": 9}, "shares_of_the_lowest_empty_state_percent": {"Cu 3d": 14, "S 3p": 10, "the rest": 76}}, "ground_state": {"method": "r²SCAN", "program": "our DFT code", "energy_above_hull_meV_per_atom": 29, "magnetic_order": "none"}, "notes_on_the_results": {"notes": ["The rest of the states lies in shells that aren't named, such as most elements' outer s, or in no orbital, as between the atoms. At the conduction-band bottom it is so large that the named shells are a poor description. Most metals' empty p shells aren't projected on, so their neighbours' counts and shares take in part of that weight."]}, "run_times": {"this_property": ["Our DFT code, r²SCAN single point with density of states (12 atoms, 5×5×5 k-mesh, 11×11×11 k-mesh for the density of states): 32 s on 16 vCPUs (Intel Xeon)."]}}